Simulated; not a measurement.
{"formula": "ZnSc2S4", "space_group": "Pnma", "property": "electric field gradients and quadrupole couplings", "method": {"name": "r²SCAN", "program": "dft", "known_error": "In our tests on 74 crystals, 83 quadrupole couplings of various elements lay typically 10% from the measured ones, and within 25% four times in five, though small ones can be far off."}, "notes": ["The gradients are for atoms at rest. Vzz is the tensor's principal value of largest size. A coupling is the size of eQVzz/h, for the isotope's tabulated quadrupole moment Q (Stone, IAEA, INDC(NDS)-0833, 2021). A site's number counts its element's sites in the structure's order.", "The remaining notes are on the crystal's structure and ground state.", "The gap in r²SCAN is typically 20 to 30% too narrow, by our tests."], "caution": "Some of these results are doubtful; see the notes after them.", "values": {"sites": {"Zn": {"Vzz_1e21_V_per_m2": 1.16, "asymmetry": 0.99, "isotope": "67Zn", "quadrupole_coupling_size_MHz": 3.43, "highest_NQR_line_MHz": 0.908}, "Sc1": {"Vzz_1e21_V_per_m2": -1.02, "asymmetry": 0.59, "Vzz_axis": "at 14° to its shortest bond (to S)", "isotope": "45Sc", "quadrupole_coupling_size_MHz": 5.44, "highest_NQR_line_MHz": 1.12}, "Sc2": {"Vzz_1e21_V_per_m2": -0.9, "asymmetry": 0.88, "Vzz_axis": "towards a neighbouring S", "isotope": "45Sc", "quadrupole_coupling_size_MHz": 4.79, "highest_NQR_line_MHz": 0.941}, "S1": {"Vzz_1e21_V_per_m2": 5.07, "asymmetry": 0.25, "isotope": "33S", "quadrupole_coupling_size_MHz": 8.5, "highest_NQR_line_MHz": 4.3}, "S2": {"Vzz_1e21_V_per_m2": 3.35, "asymmetry": 0.62, "isotope": "33S", "quadrupole_coupling_size_MHz": 5.62, "highest_NQR_line_MHz": 2.99}, "S3": {"Vzz_1e21_V_per_m2": 3.55, "asymmetry": 0.56, "isotope": "33S", "quadrupole_coupling_size_MHz": 5.96, "highest_NQR_line_MHz": 3.14}}}, "structure": {"cell": {"a": 12.806, "b": 7.418, "c": 6.104}, "sites": [["Zn", "4c", 0.0909, 0.25, 0.4133], ["Sc", "4a", 0, 0, 0], ["Sc", "4c", 0.2619, 0.25, 0.0029], ["S", "4c", 0.0895, 0.25, 0.7842], ["S", "4c", 0.4246, 0.25, 0.2501], ["S", "8d", 0.1686, 0.0037, 0.2393]], "relaxed_in": "r²SCAN", "starting_structure": "a guess, made by putting other elements into another crystal's structure, and relaxing or resizing it with learned potentials"}, "ground_state": {"method": "r²SCAN", "program": "dft", "energy_above_hull_meV_per_atom": 29, "magnetic_order": "none"}, "notes_on_the_results": {"notes": ["Where the asymmetry is near 1, Vzz's sign and axis say little.", "The remaining notes are on the crystal's structure and ground state.", "Another structure of this formula, one from the Materials Project in space group Fd-3m, lies 26 meV per atom below the crystal."]}, "run_times": {"this_property": ["r²SCAN single point with electric field gradients (28 atoms, 90 k-points): 16 s on 16 vCPUs (Intel Xeon)."]}}